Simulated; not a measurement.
{"formula": "Sr7SiN6", "space_group": "Pbcn", "property": "band gap", "method": {"name": "HSE06, without phonons or spin–orbit coupling, but for the values that name the coupling", "program": "dft", "known_error": "In our tests on 150 semiconductors to which it gave 1 to 4 eV, HSE06 missed the measured gap by 0.3 eV on average, and was up to about 1 eV too narrow in ionic ones."}, "structure": {"cell": {"a": 11.482, "b": 6.543, "c": 13.651}, "sites": [["Sr", "4c", 0, 0.0604, 0.25], ["Sr", "8d", 0.0391, 0.2402, 0.5208], ["Sr", "8d", 0.2055, 0.3871, 0.1271], ["Sr", "8d", 0.2235, 0.3554, 0.875], ["Si", "4c", 0, 0.5723, 0.25], ["N", "8d", 0.0424, 0.4139, 0.351], ["N", "8d", 0.1196, 0.2676, 0.7114], ["N", "8d", 0.1661, 0.0936, 0.0002]], "relaxed_in": "r²SCAN", "starting_structure": "a calculated one from the Materials Project"}, "values": {"band_gap_eV": 2.2, "gap_type": "direct", "valence_top_at": "Γ", "conduction_bottom_at": "Γ", "least_direct_gap_eV": 2.2, "band_gap_with_spin_orbit_eV": 2.2}, "ground_state": {"method": "r²SCAN", "program": "dft", "energy_above_hull_meV_per_atom": 0, "band_gap_eV": 1.66, "magnetic_order": "none"}, "notes_on_the_results": {"notes": ["Spin–orbit coupling doesn't change the gap in r²SCAN on this structure, and so is taken not to change HSE06's."]}, "run_times": {"this_property": ["HSE06 single point with band energies (56 atoms, 4 k-points, bands at 7 k-points): 57 s on 32 vCPUs (Intel Xeon).", "r²SCAN+SOC single point with band energies (56 atoms, 8 k-points, with a search for the band edges over many further k-points): 70 s on 16 vCPUs (Intel Xeon).", "Together these used 49 vCPU-minutes.", "Of these, the runs added for a study of the band edges with spin–orbit coupling (methods run: r²SCAN+SOC) used 19 vCPU-minutes.", "A calculation may also rest on runs that weren't added for it."]}}